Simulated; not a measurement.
{"formula": "LaNi", "space_group": "Cmcm", "property": "relaxed structure and ground state", "method": {"name": "RPBE", "program": "dft", "in_general": "The crystal is relaxed with density functional theory in a plane-wave PAW code, using RPBE, a GGA functional, with spin. DFT starts from a learned potential's guess (PET-MAD or PET-OMat) where that lies near the starting structure, and from the starting structure too where the guess goes far. A few collinear magnetic orders are tried wherever a moment survives, and the relaxation keeps the starting symmetry unless such an order lowers it. All this is at 0 K, for perfectly ordered crystals, without zero-point energy, spin–orbit coupling, a Hubbard U or long-range dispersion forces."}, "structure": {"cell": {"a": 3.907, "b": 11.075, "c": 4.428}, "sites": [["La", "4c", 0, 0.1337, 0.25], ["Ni", "4c", 0, 0.4271, 0.25]], "relaxed_in": "RPBE", "starting_structure": "a calculated one from the Materials Project", "before_relaxation": {"space_group": "Cmcm", "cell": {"a": 3.81, "b": 10.904, "c": 4.363}, "sites": [["La", "4c", 0, 0.1335, 0.25], ["Ni", "4c", 0, 0.4272, 0.25]]}}, "values": {"volume_Å3_per_atom": 23.95, "density_g_per_cm3": 6.85, "formation_energy_eV_per_atom": -0.33, "band_gap_eV": 0.0, "magnetic_order": "none"}, "notes_on_the_results": {"notes": ["Relaxed LaNi: space group Cmcm, 4 atoms in the primitive cell, 23.95 Å³ per atom, 6.85 g/cm³", "Neighbours: La has 7 Ni (2 at 3.01, 4 at 3.03 and 1 at 3.25 Å) and 8 La (2 at 3.70, 2 at 3.91 and 4 at 3.92 Å). Ni has 2 Ni at 2.74 Å and 7 La (2 at 3.01, 4 at 3.03 and 1 at 3.25 Å).", "Formation energy: −0.330 eV per atom, from double hcp La (space group P6_3/mmc) and ferromagnetic fcc Ni (space group Fm-3m).", "Magnetism: no moments. No lower state came from starting with parallel or opposed spins.", "Band gap (RPBE): none, so it is a metal. The density of states at the Fermi level, averaged over about 0.1 eV, is 0.85 per eV per atom."]}, "run_times": {"this_calculation": ["RPBE single point, 16 runs: from 4 s (4 atoms, 320 k-points, light settings) to 29 s (8 atoms, 192 k-points, spin-polarised, light settings) on 4 vCPUs, summing to 3.1 min.", "RPBE relaxation (4 atoms, 400 k-points, 7 steps): 16 s on 4 vCPUs (Intel Xeon).", "RPBE relaxation (4 atoms, 2,160 k-points, 6 steps): 17 s on 16 vCPUs (AMD EPYC).", "RPBE single point with band energies (4 atoms, 480 k-points, bands at 358 k-points): 10 s on 4 vCPUs (AMD EPYC).", "Together these used 19 vCPU-minutes."]}}